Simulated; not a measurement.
{"formula": "RbTl2SbO4", "space_group": "Cm", "property": "effective masses", "method": {"name": "r²SCAN without spin–orbit coupling or phonons, as the bare bands' conductivity masses, averaged over each edge's carriers at 300 K", "program": "The DFT code and BoltzTraP2 26.3.1", "known_error": "In our tests against HSE06 with spin–orbit coupling, r²SCAN's mean masses were 8% off for the electrons of 12 semiconductors and 13% off for the holes of nine, which were mostly too light."}, "notes": ["A carrier's mass is the harmonic mean over directions.", "The distance to the next band is the least at one k-point, among the states within 0.1 eV of the edge.", "Spin–orbit coupling on its heavy atoms can change the masses markedly.", "Coordinates of k are in the reciprocal axes of the conventional cell.", "The remaining notes are on the crystal's structure and ground state.", "The gap in r²SCAN is typically 20 to 30% too narrow, by our tests."], "structure": {"cell": {"a": 10.893, "b": 6.105, "c": 6.945, "beta": 128.65}, "sites": [["Rb", "2a", 0, 0, 0], ["Tl", "2a", 0.2152, 0, 0.7375], ["Tl", "2a", 0.4987, 0, 0.4152], ["Sb", "2a", 0.758, 0, 0.2082], ["O", "2a", 0.5569, 0, 0.1229], ["O", "2a", 0.9199, 0, 0.5492], ["O", "4b", 0.2848, 0.2465, 0.0798]], "relaxed_in": "r²SCAN", "starting_structure": "a calculated one from the Alexandria database"}, "values": {"electron_mass_mₑ": 0.75, "electron_masses_by_direction_mₑ": {"at 13° from c": 0.48, "along b": 0.97, "at 13° from the normal to the bc plane": 1.1}, "electron_density_of_states_mass_mₑ": 0.85, "effective_density_of_conduction_states_at_300_K_per_cm3": 2e+19, "conduction_bottom_at": "zone-boundary point k = (1, 0, −0.5)", "distance_to_the_next_conduction_band_eV": 1.36, "hole_mass_mₑ": 2.2, "hole_masses_by_direction_mₑ": {"at 6° from the normal to the bc plane": 1.0, "along b": 3.7, "at 6° from c": 8.0}, "hole_density_of_states_mass_mₑ": 2.8, "effective_density_of_valence_states_at_300_K_per_cm3": 1.2e+20, "valence_top_at": "zone-boundary point k = (1, 0, −0.5)", "distance_to_the_next_valence_band_eV": 0.53}, "ground_state": {"method": "r²SCAN", "program": "dft", "energy_above_hull_meV_per_atom": 73, "magnetic_order": "none"}, "notes_on_the_results": {"notes": ["The remaining notes are on the crystal's structure and ground state.", "The crystal's relaxation began in space group P1 with 8 atoms in the primitive cell, and ended within 0.03 Å of the higher symmetry of space group Cm."]}, "run_times": {"this_property": ["r²SCAN single point with band energies, 5 runs (8 atoms, 4×4×4 k-mesh): from 14 s (bands at 275 k-points) to 19 s (bands at 320 k-points) on 16 vCPUs (Intel Xeon), summing to 81 s.", "BoltzTraP2, band interpolation and Boltzmann transport (8 atoms, 3 bands, 684 irreducible k-points): 13 s on 4 vCPUs (AMD EPYC).", "Together these used 22 vCPU-minutes."]}}